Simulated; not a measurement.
{"formula": "PuRu", "space_group": "Pm-3m", "property": "Bader charges", "method": {"name": "r²SCAN, with Bader's analysis of the density", "program": "our DFT code", "known_error": "In our tests on over 100 crystals, our DFT code's and VASP's mean charges of an element differed by 0.01 e in the median, and by about 0.3 e at most, in perchlorates, where our DFT code's match a calculation with all the electrons."}, "notes": ["A Bader charge is not an oxidation state: in a salt it's usually smaller, and in an alloy it also counts how the atoms share the space.", "Our own script averages the atoms' charges, and gives any maximum of the density on a bond between two like atoms of a non-metal or metalloid to those atoms.", "Electrons between the atoms, as in an electride, count as an atom's unless the density has a maximum there.", "The values leave out spin–orbit coupling.", "The remaining notes are on the crystal's structure and ground state.", "A partly filled 5f shell has several states in r²SCAN, and a calculation can end in one that is up to 0.1 eV per atom above the lowest, with another gap and another ranking of the magnetic orders. In our tests, r²SCAN's volumes for metals with moments on plutonium ran from 6% too small to 10% too large.", "The ground state's moments on plutonium are the spins alone, without the orbital moments that spin–orbit coupling brings. The real moments on plutonium, and their order, may be quite different, and in many such metals they vanish.", "DFT can miss strong correlation in the 5f bands of plutonium, so the real states at the Fermi level may be quite different.", "The magnetic orders were compared without spin–orbit coupling, which is strong on Ru, and can change which is lowest.", "r²SCAN can give a metal moments that are too large, or that the real one lacks, and can choose the wrong order."], "values": {"mean_charges_e": {"Pu": 1.01, "Ru": -1.01}, "mean_basin_volumes_Å3": {"Pu": 19.0, "Ru": 20.2}}, "structure": {"cell": {"a": 3.397}, "sites": [["Pu", "1a", 0, 0, 0], ["Ru", "1b", 0.5, 0.5, 0.5]], "relaxed_in": "r²SCAN", "starting_structure": "a measured one from the Crystallography Open Database"}, "ground_state": {"method": "r²SCAN", "program": "our DFT code", "energy_above_hull_meV_per_atom": 25, "magnetic_order": "ferrimagnetic"}, "run_times": {"this_property": ["Our DFT code, r²SCAN single point with Bader charges (2 atoms, 5,488 k-points, spin-polarised): 32 s on 4 vCPUs (AMD EPYC)."]}}